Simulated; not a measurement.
{"formula": "LaY2Pd", "space_group": "P4/mmm", "property": "Bader charges", "method": {"name": "r²SCAN, with Bader's analysis of the density", "program": "our DFT code", "known_error": "In our tests on over 100 crystals, our DFT code's and VASP's mean charges of an element differed by 0.01 e in the median, and by about 0.3 e at most, in perchlorates, where our DFT code's match a calculation with all the electrons."}, "notes": ["A Bader charge is not an oxidation state: in a salt it's usually smaller, and in an alloy it also counts how the atoms share the space.", "Our own script averages the atoms' charges, and gives any maximum of the density on a bond between two like atoms of a non-metal or metalloid to those atoms.", "Electrons between the atoms, as in an electride, count as an atom's unless the density has a maximum there."], "caution": "The crystal's structure or ground state is in some doubt; see the notes after the results.", "values": {"mean_charges_e": {"La": -0.22, "Y": 1.12, "Pd": -2.02}, "mean_basin_volumes_Å3": {"La": 38.0, "Y": 21.4, "Pd": 31.9}}, "structure": {"cell": {"a": 3.606, "c": 8.658}, "sites": [["La", "1a", 0, 0, 0], ["Y", "2h", 0.5, 0.5, 0.3083], ["Pd", "1b", 0, 0, 0.5]], "relaxed_in": "r²SCAN", "starting_structure": "a calculated one from the Alexandria database"}, "ground_state": {"method": "r²SCAN", "program": "our DFT code", "energy_above_hull_meV_per_atom": 52, "magnetic_order": "antiferromagnetic"}, "notes_on_the_results": {"notes": ["The remaining notes are on the crystal's structure and ground state.", "Another structure of this formula, one from Alexandria in space group Pnma, lies 41 meV per atom below the crystal.", "DFT often gives a metal weak moments that the real one lacks, so this one's may not be real."]}, "run_times": {"this_property": ["Our DFT code, r²SCAN single point with Bader charges, 2 runs (4 atoms, 1,960 k-points, spin-polarised): 2.8 to 4.6 min each on 4 vCPUs."]}}